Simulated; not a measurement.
{"formula": "In2BP3O12", "space_group": "P6_3/m", "property": "relaxed structure and ground state", "method": {"name": "optB88-vdW", "program": "VASP 6.6.1", "in_general": "The crystal is relaxed with density functional theory in VASP, a plane-wave PAW code, using optB88-vdW, a nonlocal van der Waals functional, with spin. DFT starts from a learned potential's guess (PET-MAD or PET-OMat) where that lies near the starting structure, and from the starting structure too where the guess goes far. A few collinear magnetic orders are tried wherever a moment survives, and the relaxation keeps the starting symmetry unless such an order lowers it. All this is at 0 K, for perfectly ordered crystals, without zero-point energy, spin–orbit coupling or a Hubbard U. VASP gives the energies, forces and stresses, and our own optimiser moves the atoms and the cell, with the stress corrected for the finite cutoff."}, "structure": {"cell": {"a": 8.208, "c": 7.828}, "sites": [["In", "4f", "1/3", "2/3", 0.0438], ["B", "2a", 0, 0, 0.25], ["P", "6h", 0.3493, 0.0424, 0.25], ["O", "6h", 0.0664, 0.1899, 0.25], ["O", "6h", 0.121, 0.5153, 0.25], ["O", "12i", 0.1556, 0.7407, 0.5855]], "relaxed_in": "optB88-vdW", "starting_structure": "a measured one from the Crystallography Open Database", "before_relaxation": {"space_group": "P6_3/m", "cell": {"a": 8.17, "c": 7.737}, "sites": [["In", "4f", "1/3", "2/3", 0.0442], ["B", "2a", 0, 0, 0.25], ["P", "6h", 0.3506, 0.0417, 0.25], ["O", "6h", 0.0611, 0.188, 0.25], ["O", "6h", 0.1251, 0.5137, 0.25], ["O", "12i", 0.1539, 0.7338, 0.5866]]}}, "values": {"volume_Å3_per_atom": 12.69, "density_g_per_cm3": 3.82, "formation_energy_eV_per_atom": -2.233, "band_gap_eV": 3.96, "least_direct_gap_eV": 3.96, "magnetic_order": "none"}, "measured": ["Measured at an unlisted temperature: a = 8.170 Å and c = 7.737 Å (Zhang et al., Journal of Solid State Chemistry, 2010; COD 1563587). The relaxed volume is 2.1% larger. In the measured cell, the relaxed fractional coordinates put every atom within 0.06 Å of its measured place."], "notes_on_the_results": {"notes": ["Relaxed In₂BP₃O₁₂: space group P6_3/m, 36 atoms in the primitive cell, 12.69 Å³ per atom, 3.82 g/cm³", "Neighbours: In has 6 O (3 at 2.10 and 3 at 2.24 Å) [InO₆ octahedron, angles 74 to 99°]. B has 3 O at 1.37 Å. P has 4 O (2 at 1.52, 1 at 1.56 and 1 at 1.61 Å). O1 has 1 B at 1.37 Å and 1 P at 1.61 Å (B–O–P 131°). O2 has 1 P at 1.56 Å and 2 In at 2.24 Å. O3 has 1 P at 1.52 Å and 1 In at 2.10 Å (P–O–In 139°). The shortest In–In distance is 3.23 Å.", "Formation energy: −2.233 eV per atom, from tetragonal In (space group I4/mmm), α-rhombohedral B (space group R-3m), black P (space group Cmce; measured enthalpies usually start from red P or else from white P, which lies higher) and O₂ molecules.", "Magnetism: no moments survive from a start with parallel spins.", "Band gap (optB88-vdW): 3.96 eV, direct, at Γ."]}, "run_times": {"this_calculation": ["The learned potential PET-MAD, first guess at the structure, which DFT may not use (36 atoms): 11 s on 4 vCPUs (AMD EPYC).", "VASP, optB88-vdW single point, 2 runs (36 atoms): 3.5 min (4×4×4 k-mesh) and 3.6 min (3×3×3 k-mesh, spin-polarised, light settings) on 32 vCPUs (Intel Xeon).", "The learned potential PET-OMat, finite-difference Hessian to precondition DFT's relaxation (36 atoms): 14 s on 4 vCPUs (AMD EPYC).", "VASP, optB88-vdW relaxation (36 atoms, 3×3×3 k-mesh, 3 steps): 5.0 min on 32 vCPUs (AMD EPYC).", "VASP, optB88-vdW single point with band energies (36 atoms, 3×3×3 k-mesh, bands at 51 k-points): 7.2 min on 32 vCPUs (Intel Xeon).", "Together these used 10 vCPU-hours."]}}